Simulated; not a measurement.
{"formula": "CsMn(CN)3", "space_group": "Fm-3m", "property": "band gap", "method": {"name": "HSE06, without phonons or spin–orbit coupling", "program": "dft", "known_error": "In our tests on 44 magnetic insulators of 3d metals, HSE06 missed the measured gap, mostly an edge of absorption, by 0.7 eV on average, and was usually too wide."}, "notes": ["The least direct gap is taken within one spin.", "HSE06's band edges were sought on its k-mesh, at points where the ground state's bands lie at or near their edges, and where its own levels pointed to a narrower gap. So a place that symmetry doesn't fix is usually taken from those bands, and is only rough.", "HSE06 can hold up moments and open a false gap in a compound that is really a metal, as many with one d electron or a mixed valence are.", "Coordinates of k are in the reciprocal axes of the conventional cell.", "The remaining notes are on the crystal's structure and ground state.", "Without a U, r²SCAN can turn an insulating salt or complex with moments into a metal.", "r²SCAN can give a metal moments that are too large, or that the real one lacks, and can choose the wrong order."], "caution": "The crystal's structure or ground state is in some doubt; see the notes after the results.", "structure": {"cell": {"a": 10.053}, "sites": [["Cs", "8c", 0.25, 0.25, 0.25], ["Mn", "4a", 0, 0, 0], ["Mn", "4b", 0.5, 0.5, 0.5], ["C", "24e", 0.1902, 0, 0], ["N", "24e", 0.3071, 0, 0]], "relaxed_in": "r²SCAN", "starting_structure": "a measured one from the Crystallography Open Database"}, "values": {"band_gap_eV": 1.53, "gap_type": "indirect", "valence_top_at": "X", "conduction_bottom_at": "L", "least_direct_gap_eV": 1.8, "least_direct_gap_at": "near k = (0.67, 0.4, 0)"}, "ground_state": {"method": "r²SCAN", "program": "dft", "energy_above_hull_meV_per_atom": 95, "band_gap_eV": 0.0, "magnetic_order": "ferromagnetic"}, "notes_on_the_results": {"notes": ["Both edges belong to the minority spin.", "The structure was relaxed as a metal's, since r²SCAN leaves it no gap.", "The remaining notes are on the crystal's structure and ground state.", "Its volume ends 15% smaller than in the measured structure from which it began, which is beyond the usual error.", "An atom of Mn has a shortest bond of 1.94 Å, against 2.19 in the starting structure. So it may have ended in a lower spin state than the real crystal's, and then the structure, moments and gap aren't the real one's."]}, "run_times": {"this_property": ["HSE06 single point with band energies, 2 runs (16 atoms, 75 k-points, spin-polarised): 54 s (bands at 2 k-points) and 66 s (bands at 5 k-points) on 16 vCPUs (AMD EPYC)."]}}